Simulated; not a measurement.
{"formula": "BaLu2S4", "space_group": "Pnma", "property": "elastic stiffness", "method": {"name": "r²SCAN, from the stresses under strains of about 1% with the atoms relaxed, at 0 K", "program": "dft", "known_error": "In our tests of r²SCAN on semiconductors and insulators without moments, the bulk modulus was typically 6% from the measured one (167 crystals), and the shear modulus 4%, mostly too high (57)."}, "notes": ["The constants are the independent ones, in Voigt's notation, with x along a and y in the plane of a and b.", "The first three moduli are a polycrystal's, as Hill's means of Reuss's and Voigt's bounds, and they give the sound speeds and the Debye temperature. The hydrostatic bulk modulus is a single crystal's, in the limit of zero pressure. The minimum conductivity is Cahill's estimate of what vibrations alone would carry in the same solid fully disordered, at high temperature, and isn't the crystal's.", "An elastically stable crystal can still have unstable vibrations.", "The remaining notes are on the crystal's structure and ground state.", "The gap in r²SCAN is typically 20 to 30% too narrow, by our tests."], "values": {"bulk_modulus_GPa": 68.4, "shear_modulus_GPa": 38.9, "young_modulus_GPa": 98.2, "poisson_ratio": 0.26, "elastically_stable": true, "elastic_constants_GPa": {"C11": 113, "C12": 35.4, "C13": 43.4, "C22": 128, "C23": 48.4, "C33": 122, "C44": 44.8, "C55": 34.0, "C66": 38.4}, "density_g_per_cm3": 5.93, "hydrostatic_bulk_modulus_GPa": 68.2, "bulk_modulus_bounds_GPa": [68.2, 68.6], "shear_modulus_bounds_GPa": [38.7, 39.2], "universal_anisotropy_index": 0.07, "bulk_over_shear_modulus": 1.76, "young_moduli_along_x_y_z_GPa": [94.9, 106, 94.6], "linear_compressibilities_along_x_y_z_per_TPa": [5.72, 4.57, 4.36], "longitudinal_sound_speed_km_per_s": 4.5, "transverse_sound_speed_km_per_s": 2.56, "mean_sound_speed_km_per_s": 2.85, "debye_temperature_K": 292, "minimum_lattice_thermal_conductivity_W_per_m_K": 0.63}, "measured": ["Measured: density 5.99 g/cm³ (CaFe2O4 type, X-ray density)."], "structure": {"cell": {"a": 12.17, "b": 3.959, "c": 14.304}, "sites": [["Ba", "4c", 0.241, 0.25, 0.1631], ["Lu", "4c", 0.064, 0.25, 0.3914], ["Lu", "4c", 0.0794, 0.25, 0.8994], ["S", "4c", 0.0819, 0.25, 0.5756], ["S", "4c", 0.2941, 0.25, 0.8426], ["S", "4c", 0.3787, 0.25, 0.5235], ["S", "4c", 0.4757, 0.25, 0.2833]], "relaxed_in": "r²SCAN", "starting_structure": "a measured one from the Crystallography Open Database"}, "ground_state": {"method": "r²SCAN", "program": "dft", "energy_above_hull_meV_per_atom": 0, "magnetic_order": "none"}, "run_times": {"this_property": ["r²SCAN relaxation in a fixed cell for the elastic constants, 7 runs (28 atoms, 28 k-points): from 62 s to 5.6 min (both of those: 5 steps) on 4 vCPUs, summing to 16 min."]}}